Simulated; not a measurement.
{"formula": "EuAu2In4", "space_group": "Pnma", "property": "magnetic ground state among collinear orders", "method": {"name": "r²SCAN", "program": "dft", "known_error": "On compounds whose moments are Eu's in our tests, it told rightly whether a magnet has a net moment or is an antiferromagnet in 40 of 65, gave a net moment to 25 of the 51 antiferromagnets, and gave moments to all 6 that have no magnetic order. Its competing phases and elements may have used any of our builds. Put on one zero, their energies agreed within 0.13 meV per atom in nine of ten, but about one magnetic run in fifty ended in another state."}, "notes": ["The moments are spins alone, and a site's is that within a sphere whose radius is about 0.4 of its atom's shortest bond.", "The values with spin–orbit coupling rest on a further run, with no atom moved and the spins started along c. All the others leave it out.", "r²SCAN puts Eu's filled 4f levels too high, which narrows the gap of a compound of divalent Eu or closes it, and its volume can be 5% too small.", "r²SCAN can choose the wrong magnetic order in a metal."], "caution": "Some of these results are doubtful; see the notes after them.", "structure": {"cell": {"a": 18.598, "b": 4.641, "c": 7.574}, "sites": [["Eu", "4c", 0.1429, 0.25, 0.033], ["Au", "4c", 0.2168, 0.25, 0.5396], ["Au", "4c", 0.4611, 0.25, 0.748], ["In", "4c", 0.0658, 0.25, 0.4827], ["In", "4c", 0.3114, 0.25, 0.2413], ["In", "4c", 0.3141, 0.25, 0.8338], ["In", "4c", 0.4649, 0.25, 0.3628]], "relaxed_in": "r²SCAN", "starting_structure": "a measured one from the Crystallography Open Database"}, "values": {"magnetic_order": "antiferromagnetic", "kind_of_order_is_decided_in_this_method": false, "net_moment_μB_per_formula_unit": 0.0, "site_moments_μB": {"Eu": [6.87, -6.87]}, "with_spin_orbit": {"sizes_of_spin_moments_μB": {"Eu": 6.82}}, "without_it_on_the_same_k_points": {"sizes_of_spin_moments_μB": {"Eu": 6.87}}, "list_of_orders": [{"order": "the ground state's order (spins opposed in all of the Eu–Eu pairs at 4.66 Å, half at 5.81 Å and half at 5.97 Å)", "energy_meV_per_magnetic_atom": -3.6}, {"order": "spins opposed in none of the Eu–Eu pairs at 4.66 Å, none at 5.81 Å and half at 5.97 Å", "energy_meV_per_magnetic_atom": -2.2}, {"order": "spins opposed in none of the Eu–Eu pairs at 4.66 Å, all at 5.81 Å and none at 5.97 Å", "energy_meV_per_magnetic_atom": -1.9}, {"order": "spins opposed in none of the Eu–Eu pairs at 4.66 Å, all at 5.81 Å and half at 5.97 Å", "energy_meV_per_magnetic_atom": -1.2}, {"order": "parallel spins", "energy_meV_per_magnetic_atom": 0}]}, "ground_state": {"method": "r²SCAN", "program": "dft", "energy_above_hull_meV_per_atom": 0}, "notes_on_the_results": {"notes": ["By their coarse meshes of k-points, the list's energies can be several meV off.", "The magnetic order is undecided, since the lowest states are too close to rank with confidence. One of them has a net moment of 3.5 μB per formula unit, and the values are for another. Spins are opposed in all of the Eu–Eu pairs at 4.64 Å and in half at 5.82 Å. The spins form (010) layers 2.3 Å apart, two up and two down.", "This is the lowest state found from eight collinear starts. The list's distances and energies, per Eu, are from rougher runs with fewer k-points, on the structure relaxed from parallel spins. With the two compared states relaxed and with the full k-points, this state lies 4.4 meV per Eu below parallel spins. The list leaves out further states, from −0.5 up."]}}